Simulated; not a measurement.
{"material": "amorphous Al₀.₉Ba₀.₁O₁.₄₅ on monolayer MoSe₂", "family": "amorphous insulators on monolayer channels", "design": {"channel": "MoSe2", "host": "Al", "guest": "Ba", "share": 0.1, "nitrogen": 0}, "what": "one periodic stack of amorphous Al₀.₉Ba₀.₁O₁.₄₅ and monolayer MoSe₂, with two interfaces", "formula": "Al52Ba6Mo12H8O88Se24", "method": "A stack is periodic, with one perfect trigonal prismatic sheet of 12 formula units between the two faces of a film of the insulator. The film was melted and quenched alone by the learned potential PET-MAD, with every mass set to 25 u, and four hydrogens on each face, which extra anions balance (two H₂O in an oxide). Restraints kept it within 21 Å, the anions apart, and each hydrogen on an anion near its face. That potential, with D3's dispersion, laid the sheet on the film and set the stack's height. Then r²SCAN+rVV10 relaxed its atoms for up to about eight steps at Γ, and r²SCAN at one other k-point lined up the sheet and the film's middle by the potentials at their atoms. The insulator's edges are medians over 6 cells of the glass alone, which PET-MAD quenched and r²SCAN relaxed. They are from PBE0 with 1/ε∞ of exact exchange, in one snapshot of PET-MAD's zero-point and 300 K vibrations. The sheet is cut from the 2H crystal, as r²SCAN+rVV10 relaxes that. Its edges are the free sheet's in HSE06, each moved as spin–orbit coupling moves r²SCAN's. The code is our DFT code, but for the crystal, the spin–orbit shifts and the glass's ε∞, which are VASP's.", "check_against_measurements": {"summary": "This method failed its check, against 20 barriers for holes by photoemission on MoS₂ and WS₂ of one or more layers. A change of insulator was 1.31 eV off (root mean square), where 0.5 was allowed and predicting no change gives 1.28. The values were 1.0 eV off, and the worst, one each of TiO₂ and ZnO, 2.5 eV. Three changes of channel on silica were 0.95 eV off, against 0.57. Six conduction edges by internal photoemission were from 0.4 eV too low to 1.4 eV too high. These figures are from before hydrogen was tethered to the anions in the melt. The channel's gap, which the barrier for electrons subtracts, is unchecked, as are the density, the permittivity and the bonds.", "properties": {}}, "caveats": ["The barriers rest on the dipoles of the film's faces, which the potential and the assumed amount of hydrogen set, and the standard errors leave that out. The potential feels no long-range field, and nothing keeps a film unpolarised. So a stack's barriers are for the film's middle, between faces whose own can differ by 2 eV. An insulator that is grown on a sheet may meet it quite differently, and its screening of the sheet's gap isn't included.", "A stack has a gap if r²SCAN gives it over 0.3 eV at its one k-point. The others are averaged in, and the mean is unsound if they are the majority.", "By our own rule, a cell is partly crystallised if its cations' strongest Bragg peak is over half a perfect crystal's. Glassy ones have 0.15 to 0.4 of it, and some lie between.", "The hybrid's gaps of these glasses can miss those of real films by about 2 eV either way. Silica's is 9.9 eV against a measured 8.9 (Afanas'ev and Stesmans, 2000).", "The quick quench leaves defects in some films, such as molecules of water, or silicon with under four anions."], "this_stack": {"electron_barrier_ev": 2.134, "hole_barrier_ev": 3.248, "r2scan_gap_at_one_k_point_ev": 1.995}, "mean_of_all_stacks": {"electron_barrier_ev": 2.26, "hole_barrier_ev": 3.121, "percent_with_a_gap": 100.0}, "partly_crystallised": false, "strongest_bragg_peak_of_the_cations": 0.159, "closest_pair_across_without_hydrogen": {"atoms": "Se–O", "angstrom": 3.05}, "hydrogens_on_no_anion": 0, "oxygens_with_two_or_more_hydrogens": 0, "quench_ps": 13.8, "structure_from_learned_potential": {"lattice_angstrom": [[11.46, 0.0, 0.0], [-5.73, 9.924, 0.0], [0.0, 0.0, 25.879]], "sites_fractional": [["Mo", 0.1643, 0.6694, 0.0713], ["Se", 0.8308, 0.3363, 0.0069], ["Se", 0.8302, 0.3366, 0.1355], ["Mo", 0.3316, 0.0041, 0.0713], ["Se", 0.9976, 0.6697, 0.0073], ["Se", 0.9959, 0.67, 0.134], ["Mo", 0.1639, 0.1702, 0.0718], ["Se", 0.8301, 0.8362, 0.0074], ["Se", 0.831, 0.8375, 0.1354], ["Mo", 0.3308, 0.5031, 0.0721], ["Se", 0.9982, 0.1705, 0.0071], ["Se", 0.9968, 0.1698, 0.1356], ["Mo", 0.4977, 0.8371, 0.0711], ["Se", 0.1638, 0.5025, 0.0076], ["Se", 0.1629, 0.5011, 0.1349], ["Mo", 0.4976, 0.3366, 0.0723], ["Se", 0.1641, 0.0031, 0.0079], ["Se", 0.1642, 0.0033, 0.1353], ["Mo", 0.6639, 0.6697, 0.0718], ["Se", 0.3318, 0.338, 0.0089], ["Se", 0.3304, 0.336, 0.1363], ["Mo", 0.831, 0.004, 0.0712], ["Se", 0.4965, 0.6693, 0.0082], ["Se", 0.4978, 0.6709, 0.1355], ["Mo", 0.6641, 0.1704, 0.0713], ["Se", 0.3306, 0.8362, 0.007], ["Se", 0.3322, 0.8381, 0.1345], ["Mo", 0.8297, 0.5021, 0.0711], ["Se", 0.4975, 0.1709, 0.0076], ["Se", 0.4973, 0.1694, 0.1358], ["Mo", 0.9969, 0.8369, 0.0713], ["Se", 0.6628, 0.5028, 0.0077], ["Se", 0.6646, 0.5036, 0.136], ["Mo", 0.9959, 0.3353, 0.0713], ["Se", 0.6647, 0.0042, 0.007], ["Se", 0.6637, 0.0032, 0.1345], ["O", 0.9745, 0.1186, 0.6179], ["Ba", 0.4743, 0.8706, 0.6564], ["O", 0.0913, 0.3756, 0.4111], ["Al", 0.6645, 0.067, 0.4022], ["O", 0.5209, 0.2971, 0.3643], ["O", 0.9989, 0.1796, 0.5075], ["O", 0.4925, 0.1654, 0.6239], ["O", 0.1092, 0.8906, 0.4984], ["O", 0.8343, 0.0922, 0.4084], ["O", 0.1105, 0.5081, 0.7793], ["Al", 0.2299, 0.8652, 0.7571], ["Al", 0.3268, 0.4408, 0.5914], ["O", 0.3312, 0.4131, 0.3628], ["Ba", 0.7015, 0.8078, 0.8105], ["Al", 0.1216, 0.772, 0.6254], ["O", 0.0791, 0.8421, 0.7834], ["Ba", 0.8497, 0.2405, 0.6219], ["Al", 0.4617, 0.9155, 0.8012], ["Al", 0.2517, 0.0119, 0.5388], ["O", 0.641, 0.1698, 0.5248], ["O", 0.2538, 0.9479, 0.4092], ["Al", 0.0801, 0.4515, 0.8472], ["O", 0.6161, 0.9692, 0.7698], ["O", 0.3473, 0.5724, 0.4551], ["Ba", 0.3636, 0.7849, 0.2843], ["O", 0.1746, 0.4226, 0.6096], ["Al", 0.3353, 0.408, 0.2917], ["O", 0.598, 0.2554, 0.8136], ["Al", 0.0124, 0.1969, 0.3209], ["O", 0.6019, 0.9342, 0.4505], ["Al", 0.774, 0.3459, 0.8153], ["O", 0.6409, 0.3962, 0.5686], ["O", 0.6176, 0.5594, 0.7683], ["Al", 0.7395, 0.1171, 0.7398], ["O", 0.1473, 0.6866, 0.4458], ["O", 0.648, 0.1534, 0.6952], ["Al", 0.8351, 0.793, 0.6149], ["Al", 0.9999, 0.0793, 0.5561], ["O", 0.8799, 0.4457, 0.5485], ["O", 0.4289, 0.2282, 0.7249], ["Al", 0.5961, 0.4611, 0.6231], ["O", 0.8685, 0.9005, 0.4505], ["Al", 0.7824, 0.3312, 0.5003], ["O", 0.1097, 0.3025, 0.8372], ["O", 0.4677, 0.8368, 0.8566], ["O", 0.174, 0.2587, 0.2986], ["O", 0.9124, 0.4056, 0.858], ["Al", 0.1651, 0.5394, 0.6498], ["Al", 0.9952, 0.834, 0.7172], ["Al", 0.7758, 0.714, 0.3593], ["O", 0.8538, 0.0952, 0.7045], ["O", 0.5301, 0.6484, 0.8878], ["O", 0.9305, 0.2915, 0.3207], ["Al", 0.9801, 0.0661, 0.6837], ["Al", 0.5993, 0.3995, 0.3063], ["O", 0.4672, 0.3896, 0.2717], ["O", 0.3194, 0.7793, 0.765], ["O", 0.6949, 0.8242, 0.6206], ["O", 0.3057, 0.3813, 0.527], ["O", 0.5202, 0.4587, 0.4826], ["O", 0.654, 0.4169, 0.6795], ["Al", 0.1277, 0.6557, 0.3788], ["O", 0.8411, 0.6962, 0.7071], ["Al", 0.5962, 0.7761, 0.565], ["O", 0.3049, 0.6184, 0.69], ["Al", 0.2192, 0.85, 0.4638], ["Al", 0.9018, 0.9795, 0.3833], ["O", 0.963, 0.525, 0.37], ["O", 0.2538, 0.0905, 0.3423], ["O", 0.3963, 0.1794, 0.5245], ["O", 0.6112, 0.7274, 0.4999], ["Al", 0.2667, 0.5027, 0.3971], ["O", 0.6337, 0.0281, 0.3355], ["O", 0.0602, 0.1464, 0.3874], ["O", 0.2524, 0.6195, 0.3592], ["O", 0.4026, 0.6065, 0.7985], ["O", 0.9001, 0.8964, 0.5541], ["O", 0.1789, 0.1502, 0.6763], ["Al", 0.8284, 0.5662, 0.5663], ["O", 0.8946, 0.0272, 0.3126], ["Al", 0.9328, 0.3676, 0.3866], ["O", 0.1892, 0.6734, 0.6094], ["O", 0.2257, 0.9418, 0.6036], ["Al", 0.2406, 0.2561, 0.8479], ["Al", 0.5317, 0.9806, 0.5054], ["O", 0.4452, 0.6085, 0.5695], ["Al", 0.1355, 0.9146, 0.3565], ["O", 0.9565, 0.8543, 0.3622], ["Al", 0.2806, 0.6058, 0.7556], ["O", 0.6991, 0.3282, 0.284], ["Al", 0.3917, 0.6633, 0.8645], ["Al", 0.7196, 0.9545, 0.3023], ["Al", 0.4262, 0.1944, 0.7949], ["O", 0.004, 0.4559, 0.6798], ["O", 0.891, 0.314, 0.4584], ["O", 0.8323, 0.6485, 0.505], ["O", 0.7075, 0.399, 0.4568], ["O", 0.2308, 0.1237, 0.8086], ["Al", 0.7439, 0.2109, 0.3061], ["O", 0.3127, 0.2155, 0.4302], ["Al", 0.5401, 0.2219, 0.5621], ["O", 0.9855, 0.9149, 0.6533], ["O", 0.3215, 0.4012, 0.7365], ["Al", 0.0703, 0.9858, 0.8019], ["O", 0.7187, 0.6181, 0.6019], ["O", 0.5493, 0.9001, 0.5593], ["Al", 0.685, 0.816, 0.4412], ["O", 0.1625, 0.0973, 0.5633], ["O", 0.9842, 0.9771, 0.7443], ["Al", 0.6903, 0.5447, 0.4661], ["O", 0.6163, 0.816, 0.2638], ["O", 0.4107, 0.3515, 0.8288], ["Ba", 0.1313, 0.5125, 0.5164], ["Al", 0.4473, 0.4802, 0.7828], ["O", 0.3405, 0.5455, 0.2597], ["Ba", 0.9318, 0.5677, 0.2723], ["O", 0.1582, 0.6848, 0.2308], ["O", 0.2248, 0.5602, 0.8803], ["O", 0.3772, 0.0105, 0.7858], ["Al", 0.2345, 0.2286, 0.3679], ["Al", 0.7354, 0.5387, 0.7324], ["Al", 0.6322, 0.2882, 0.4057], ["Al", 0.9301, 0.8299, 0.4979], ["O", 0.1968, 0.1928, 0.9097], ["Al", 0.3772, 0.1203, 0.3949], ["O", 0.3545, 0.936, 0.5077], ["Al", 0.3709, 0.2982, 0.49], ["Al", 0.1506, 0.0363, 0.6265], ["O", 0.8333, 0.4809, 0.7654], ["O", 0.7185, 0.8419, 0.3668], ["O", 0.1402, 0.7763, 0.3323], ["O", 0.8454, 0.2697, 0.7718], ["Al", 0.9559, 0.4355, 0.7438], ["O", 0.7492, 0.256, 0.3773], ["Al", 0.4506, 0.5629, 0.5011], ["O", 0.7243, 0.578, 0.3179], ["O", 0.4179, 0.3907, 0.6344], ["O", 0.9571, 0.9682, 0.8507], ["O", 0.9598, 0.7063, 0.6004], ["O", 0.526, 0.1149, 0.4214], ["Al", 0.9772, 0.2126, 0.4451], ["O", 0.7409, 0.097, 0.2552], ["Al", 0.3309, 0.2936, 0.6941], ["Al", 0.5579, 0.2336, 0.6844], ["O", 0.1464, 0.8268, 0.694], ["O", 0.698, 0.6539, 0.4188], ["H", 0.6086, 0.7294, 0.2695], ["H", 0.7928, 0.1223, 0.2238], ["H", 0.167, 0.6476, 0.1988], ["H", 0.3862, 0.559, 0.2271], ["H", 0.2501, 0.1602, 0.926], ["H", 0.9954, 0.0088, 0.8837], ["H", 0.0349, 0.2362, 0.817], ["H", 0.5191, 0.5658, 0.9016]]}, "structure_after_r2scan": {"lattice_angstrom": [[11.46, 0.0, 0.0], [-5.73, 9.924, 0.0], [0.0, 0.0, 25.879]], "sites_fractional": [["Mo", 0.1623, 0.6411, 0.0728], ["Se", 0.8287, 0.3073, 0.0087], ["Se", 0.8292, 0.3081, 0.1374], ["Mo", 0.3295, 0.9747, 0.0732], ["Se", 0.9957, 0.641, 0.0083], ["Se", 0.9959, 0.6418, 0.1362], ["Mo", 0.1625, 0.1416, 0.0738], ["Se", 0.8275, 0.8071, 0.0088], ["Se", 0.8297, 0.8077, 0.1377], ["Mo", 0.3288, 0.4737, 0.0741], ["Se", 0.9955, 0.1406, 0.0093], ["Se", 0.9949, 0.1409, 0.1378], ["Mo", 0.4955, 0.8078, 0.073], ["Se", 0.1627, 0.4735, 0.0089], ["Se", 0.1611, 0.4738, 0.1367], ["Mo", 0.4963, 0.3079, 0.0749], ["Se", 0.163, 0.9757, 0.009], ["Se", 0.1619, 0.9737, 0.1374], ["Mo", 0.6626, 0.6407, 0.0737], ["Se", 0.3316, 0.3092, 0.0108], ["Se", 0.3284, 0.3072, 0.1389], ["Mo", 0.8285, 0.9739, 0.0734], ["Se", 0.4948, 0.6398, 0.0099], ["Se", 0.4962, 0.6417, 0.1377], ["Mo", 0.6622, 0.141, 0.0733], ["Se", 0.3291, 0.8079, 0.0085], ["Se", 0.3288, 0.8074, 0.1369], ["Mo", 0.8288, 0.4745, 0.0728], ["Se", 0.4959, 0.1424, 0.0096], ["Se", 0.4957, 0.1396, 0.1383], ["Mo", 0.995, 0.8079, 0.0726], ["Se", 0.6608, 0.4735, 0.0094], ["Se", 0.6642, 0.4753, 0.1384], ["Mo", 0.9951, 0.3071, 0.0731], ["Se", 0.6623, 0.9744, 0.0087], ["Se", 0.6613, 0.9734, 0.1371], ["O", 0.9762, 0.1235, 0.6174], ["Ba", 0.4707, 0.8783, 0.6557], ["O", 0.0917, 0.384, 0.4106], ["Al", 0.6644, 0.0743, 0.4022], ["O", 0.5195, 0.3031, 0.3636], ["O", 0.9971, 0.1869, 0.5074], ["O", 0.4892, 0.1728, 0.6239], ["O", 0.1092, 0.896, 0.4973], ["O", 0.8344, 0.0999, 0.4082], ["O", 0.11, 0.5161, 0.7779], ["Al", 0.231, 0.8733, 0.7571], ["Al", 0.3258, 0.4484, 0.5918], ["O", 0.3314, 0.4206, 0.3629], ["Ba", 0.6997, 0.8152, 0.8127], ["Al", 0.1221, 0.7797, 0.6251], ["O", 0.0795, 0.8485, 0.783], ["Ba", 0.8586, 0.253, 0.6215], ["Al", 0.4643, 0.9244, 0.8004], ["Al", 0.2516, 0.0182, 0.5379], ["O", 0.6407, 0.1766, 0.5245], ["O", 0.2551, 0.9548, 0.4082], ["Al", 0.0803, 0.4575, 0.8459], ["O", 0.6193, 0.9782, 0.7692], ["O", 0.3477, 0.5794, 0.4547], ["Ba", 0.3602, 0.7859, 0.2804], ["O", 0.1727, 0.4303, 0.6093], ["Al", 0.3348, 0.4139, 0.2917], ["O", 0.5988, 0.2632, 0.8133], ["Al", 0.0123, 0.2034, 0.3204], ["O", 0.6026, 0.9416, 0.4505], ["Al", 0.7742, 0.3543, 0.8145], ["O", 0.6406, 0.4027, 0.5686], ["O", 0.6144, 0.5673, 0.7667], ["Al", 0.7416, 0.1258, 0.7384], ["O", 0.1475, 0.6937, 0.4437], ["O", 0.6479, 0.1571, 0.6926], ["Al", 0.8355, 0.7993, 0.6153], ["Al", 0.999, 0.0851, 0.5551], ["O", 0.8797, 0.452, 0.5482], ["O", 0.4299, 0.2353, 0.7249], ["Al", 0.596, 0.468, 0.623], ["O", 0.8685, 0.9077, 0.4506], ["Al", 0.782, 0.338, 0.4997], ["O", 0.1258, 0.3206, 0.8285], ["O", 0.4702, 0.8429, 0.8552], ["O", 0.1741, 0.2653, 0.2987], ["O", 0.9123, 0.4091, 0.8568], ["Al", 0.1667, 0.5495, 0.6494], ["Al", 0.9962, 0.841, 0.717], ["Al", 0.7764, 0.7214, 0.3594], ["O", 0.8621, 0.1103, 0.7047], ["O", 0.5257, 0.6511, 0.8879], ["O", 0.9305, 0.2981, 0.3202], ["Al", 0.982, 0.0728, 0.6837], ["Al", 0.5994, 0.4074, 0.3059], ["O", 0.468, 0.3985, 0.2715], ["O", 0.3215, 0.7879, 0.7642], ["O", 0.696, 0.8315, 0.6209], ["O", 0.3059, 0.3885, 0.5275], ["O", 0.5201, 0.4656, 0.483], ["O", 0.6547, 0.4237, 0.6795], ["Al", 0.1289, 0.6641, 0.3765], ["O", 0.8409, 0.7047, 0.7058], ["Al", 0.5968, 0.7833, 0.5653], ["O", 0.306, 0.6237, 0.6897], ["Al", 0.2201, 0.8566, 0.4626], ["Al", 0.9019, 0.9869, 0.3835], ["O", 0.9643, 0.5328, 0.3686], ["O", 0.2528, 0.099, 0.3425], ["O", 0.3965, 0.186, 0.5243], ["O", 0.6114, 0.7344, 0.5001], ["Al", 0.267, 0.5109, 0.3967], ["O", 0.6337, 0.0354, 0.3356], ["O", 0.0599, 0.1539, 0.3877], ["O", 0.2541, 0.6274, 0.3581], ["O", 0.4002, 0.6114, 0.7979], ["O", 0.9001, 0.9019, 0.554], ["O", 0.1799, 0.1575, 0.6754], ["Al", 0.828, 0.5724, 0.5663], ["O", 0.894, 0.034, 0.3127], ["Al", 0.9329, 0.3753, 0.3858], ["O", 0.1941, 0.6846, 0.6091], ["O", 0.225, 0.9489, 0.6027], ["Al", 0.2423, 0.2637, 0.8469], ["Al", 0.5323, 0.9876, 0.5053], ["O", 0.4446, 0.6159, 0.5697], ["Al", 0.1361, 0.9222, 0.3556], ["O", 0.9571, 0.8619, 0.3623], ["Al", 0.2805, 0.6149, 0.7552], ["O", 0.6991, 0.3357, 0.2842], ["Al", 0.3898, 0.6691, 0.8639], ["Al", 0.7189, 0.9609, 0.3025], ["Al", 0.427, 0.2019, 0.7951], ["O", 0.0051, 0.4709, 0.6789], ["O", 0.8908, 0.3218, 0.4578], ["O", 0.832, 0.6545, 0.5047], ["O", 0.7072, 0.4057, 0.4562], ["O", 0.2311, 0.128, 0.8099], ["Al", 0.7437, 0.2179, 0.3059], ["O", 0.313, 0.2229, 0.4304], ["Al", 0.5396, 0.2284, 0.5621], ["O", 0.9872, 0.9218, 0.6529], ["O", 0.3137, 0.3996, 0.738], ["Al", 0.0694, 0.9911, 0.8025], ["O", 0.7186, 0.6248, 0.6016], ["O", 0.5493, 0.907, 0.5593], ["Al", 0.6847, 0.8228, 0.4413], ["O", 0.1617, 0.1032, 0.5617], ["O", 0.9869, 0.9847, 0.7439], ["Al", 0.6897, 0.551, 0.4659], ["O", 0.6147, 0.822, 0.264], ["O", 0.4134, 0.3575, 0.8284], ["Ba", 0.1316, 0.5217, 0.5156], ["Al", 0.4446, 0.485, 0.7823], ["O", 0.3329, 0.5449, 0.2576], ["Ba", 0.93, 0.5722, 0.2706], ["O", 0.1523, 0.6416, 0.2315], ["O", 0.2224, 0.5691, 0.8798], ["O", 0.3786, 0.0181, 0.7856], ["Al", 0.2343, 0.2364, 0.3684], ["Al", 0.7346, 0.5481, 0.7319], ["Al", 0.6324, 0.2958, 0.4046], ["Al", 0.93, 0.8359, 0.4977], ["O", 0.1829, 0.2063, 0.9081], ["Al", 0.3774, 0.1281, 0.3944], ["O", 0.3546, 0.9426, 0.5071], ["Al", 0.3706, 0.3052, 0.4903], ["Al", 0.1503, 0.0443, 0.6251], ["O", 0.8344, 0.4947, 0.7662], ["O", 0.719, 0.8492, 0.367], ["O", 0.1417, 0.7853, 0.33], ["O", 0.8425, 0.2825, 0.7682], ["Al", 0.9552, 0.4489, 0.7428], ["O", 0.7495, 0.263, 0.3769], ["Al", 0.4503, 0.5698, 0.5013], ["O", 0.7242, 0.5852, 0.3181], ["O", 0.418, 0.3997, 0.635], ["O", 0.9546, 0.9656, 0.8518], ["O", 0.9603, 0.7123, 0.6001], ["O", 0.5263, 0.1228, 0.4211], ["Al", 0.9771, 0.2204, 0.4447], ["O", 0.7408, 0.1042, 0.2551], ["Al", 0.3312, 0.2993, 0.6941], ["Al", 0.5586, 0.2398, 0.6842], ["O", 0.1476, 0.8332, 0.6938], ["O", 0.6976, 0.6609, 0.4188], ["H", 0.6133, 0.7377, 0.2671], ["H", 0.7941, 0.1318, 0.2241], ["H", 0.1802, 0.5767, 0.2256], ["H", 0.3807, 0.5552, 0.2255], ["H", 0.2233, 0.1667, 0.9287], ["H", 0.9927, 0.019, 0.8827], ["H", 0.112, 0.3118, 0.7916], ["H", 0.5145, 0.5662, 0.8991]]}, "definitions": "The barrier for holes is the channel's valence edge less the insulator's, and that for electrons is the insulator's conduction edge less the channel's. By our own rule, the glass's valence edge passes over one filled level for every 20 anions, which in oxides usually puts it 0.2 to 0.7 eV under the highest, and with nitrogen can put it further. Its conduction edge passes over up to as many empty levels that are spread over fewer than ten atoms.", "run_times": ["r²SCAN and HSE06 on the channel in our DFT code, 2 runs (3 to 12 atoms): 10 to 58 s each on 16 vCPUs (AMD EPYC).", "melt, quench and vibrations of the glass with PET-MAD, 6 runs (120 atoms): 1,122 to 2,583 s each on 4 vCPUs (AMD EPYC, Intel Xeon).", "r²SCAN relaxation of the glass in our DFT code, 6 runs (120 atoms): 113 to 193 s each on 16 vCPUs (AMD EPYC, Intel Xeon).", "levels of the glass in our DFT code, once with HSE06 and twice with dielectric-dependent PBE0, 6 runs (120 atoms): 149 to 321 s each on 16 vCPUs (AMD EPYC, Intel Xeon).", "melt and quench of the film with PET-MAD, 16 runs (154 atoms): 941 to 3,355 s each on 4 vCPUs (AMD EPYC, Intel Xeon).", "relaxation of the sheet on the film with PET-MAD and D3, 16 runs (190 atoms): 416 to 954 s each on 4 vCPUs (AMD EPYC, Intel Xeon).", "r²SCAN+rVV10 relaxation of the stack in our DFT code, 16 runs (190 atoms): 68 to 245 s each on 16 vCPUs (AMD EPYC, Intel Xeon)."]}